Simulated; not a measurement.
{"material": "amorphous ZrO₂ on Si", "family": "amorphous insulators on silicon, germanium and other cubic channels", "design": {"channel": "Si", "host": "Zr", "guest": null, "share": 0.1, "nitrogen": 0}, "what": "one periodic stack of amorphous ZrO₂ and Si(001), with two interfaces", "formula": "Zr37O90Si88", "method": "A stack is periodic, with two abrupt interfaces on Si(001), and has no native oxide, interlayer, hydrogen or fixed charge. The insulator has just enough extra anions to take the electrons of the faces' cut bonds. The insulator was melted and quenched between the faces by the learned potential PET-MAD, with every mass set to 25 u, under restraints that keep the channel whole, its back bonds free of anions, the anions apart and the film unpolarised. Then r²SCAN relaxed it for up to about eight steps at one k-point, with the channel's inner planes held, and lined up the two sides by the potentials at their atoms. The insulator's edges are medians over 6 cells of the glass alone, which PET-MAD quenched and r²SCAN relaxed. They are from PBE0 with 1/ε∞ of exact exchange, in one snapshot of PET-MAD's zero-point and 300 K vibrations. The channel's edges are HSE06's at r²SCAN's lattice, with the valence edge raised as spin–orbit coupling raises r²SCAN's. The code is our DFT code, but for the channel's lattice and spin–orbit shift and the glass's ε∞, which are VASP's.", "check_against_measurements": {"summary": "This method failed its check, against internal photoemission from one group on 12 channels and photoemission from seven groups on silicon. Between channels, a change in the insulator's conduction edge over the channel's valence edge was 0.68 eV off (root mean square), where 0.5 was allowed and predicting no change gives 0.70. A change of insulator was 0.69 eV off for electrons, against 0.64, and 0.87 for holes, against 0.92. Without silica, both were about twice as far off as predicting no change. Against internal photoemission, the conduction edges of insulators other than silica lay 0.5 eV too low on silicon, on average, and 0.5 eV too high on germanium. Barriers for holes were 0.7 eV too high on average, and Al₂O₃'s and HfO₂'s on silicon 0.9 to 2.3 eV too high. Nine of the alloy channels weren't compared, SiGe among them. The channel's gap, which the barrier for electrons subtracts, is unchecked, as are the density, the permittivity and the bonds.", "properties": {}}, "caveats": ["The potential feels no long-range field, and it sets where the ions near the interface end up, and so the interface's dipole. Melting eight pairs again in r²SCAN moved their mean barriers by up to 0.7 eV, and the standard errors leave that out.", "A stack has a gap if r²SCAN gives it over 0.3 eV at its one k-point. The others are averaged in, and the mean is unsound if they are the majority.", "By our own rule, a cell is partly crystallised if its cations' strongest Bragg peak is over half a perfect crystal's. Glassy ones have 0.15 to 0.4 of it, and some lie between.", "The hybrid's gaps of these glasses can miss those of real films by about 2 eV either way. Silica's is 9.9 eV against a measured 8.9 (Afanas'ev and Stesmans, 2000)."], "why_null": "On silicon, melts by this potential put the conduction edges of Al₂O₃, AlN and ZrO₂ 0.9 to 1.7 eV below those from internal photoemission, so such melts' barriers are left null where the cations are mostly Al or mostly Zr.", "against_photoemission": "In this design's mean, the insulator's conduction edge over the channel's valence edge is 0.84 eV below the median of 3 series of measurements (whose values span 1.0 eV), and the barrier for holes is 0.49 eV above the median of 3 series of measurements (whose values span 0.6 eV).", "this_stack": {"electron_barrier_ev": null, "hole_barrier_ev": null, "r2scan_gap_at_one_k_point_ev": 1.206}, "mean_of_all_stacks": {"electron_barrier_ev": null, "hole_barrier_ev": null, "percent_with_a_gap": 100.0}, "partly_crystallised": false, "strongest_bragg_peak_of_the_cations": 0.333, "mean_atom_of_the_channel_faces": {"bonds_to_insulator_anions": 2.062, "bonds_to_insulator_cations": 0.0, "bonds_along_the_face": 0.0, "share_with_under_four_bonds": 0.0}, "largest_force_left_ev_angstrom": 0.098, "quench_ps": 13.8, "structure_from_learned_potential": {"lattice_angstrom": [[10.88, 0.0, 0.0], [0.0, 10.88, 0.0], [0.0, 0.0, 30.504]], "sites_fractional": [["Si", 0.0264, 0.0352, 0.4435], ["Si", 0.2456, 0.2334, 0.4431], ["Si", 0.9805, 0.458, 0.4469], ["Si", 0.2632, 0.7761, 0.4479], ["Si", 0.4871, 0.9692, 0.4512], ["Si", 0.7671, 0.2615, 0.4364], ["Si", 0.5386, 0.521, 0.4498], ["Si", 0.7507, 0.7305, 0.4495], ["Si", 0.1314, 0.3729, 0.4005], ["Si", 0.3895, 0.1199, 0.4037], ["Si", 0.1269, 0.8803, 0.4015], ["Si", 0.3778, 0.6243, 0.408], ["Si", 0.6286, 0.3836, 0.3985], ["Si", 0.8823, 0.125, 0.3959], ["Si", 0.6326, 0.869, 0.405], ["Si", 0.8844, 0.6183, 0.404], ["Si", 0.0057, 0.2535, 0.3543], ["Si", 0.2551, 0.0031, 0.3572], ["Si", 0.0019, 0.7503, 0.3584], ["Si", 0.255, 0.5044, 0.3588], ["Si", 0.5026, 0.2516, 0.3574], ["Si", 0.749, 0.9967, 0.3573], ["Si", 0.5004, 0.7489, 0.3594], ["Si", 0.7557, 0.5061, 0.3558], ["Si", 0.125, 0.125, 0.3121], ["Si", 0.375, 0.375, 0.3121], ["Si", 0.125, 0.625, 0.3121], ["Si", 0.375, 0.875, 0.3121], ["Si", 0.625, 0.125, 0.3121], ["Si", 0.875, 0.375, 0.3121], ["Si", 0.625, 0.625, 0.3121], ["Si", 0.875, 0.875, 0.3121], ["Si", 0.0, 0.0, 0.2675], ["Si", 0.25, 0.25, 0.2675], ["Si", 0.0, 0.5, 0.2675], ["Si", 0.25, 0.75, 0.2675], ["Si", 0.5, 0.0, 0.2675], ["Si", 0.75, 0.25, 0.2675], ["Si", 0.5, 0.5, 0.2675], ["Si", 0.75, 0.75, 0.2675], ["Si", 0.125, 0.375, 0.2229], ["Si", 0.375, 0.125, 0.2229], ["Si", 0.125, 0.875, 0.2229], ["Si", 0.375, 0.625, 0.2229], ["Si", 0.625, 0.375, 0.2229], ["Si", 0.875, 0.125, 0.2229], ["Si", 0.625, 0.875, 0.2229], ["Si", 0.875, 0.625, 0.2229], ["Si", 0.0, 0.25, 0.1783], ["Si", 0.25, 0.0, 0.1783], ["Si", 0.0, 0.75, 0.1783], ["Si", 0.25, 0.5, 0.1783], ["Si", 0.5, 0.25, 0.1783], ["Si", 0.75, 0.0, 0.1783], ["Si", 0.5, 0.75, 0.1783], ["Si", 0.75, 0.5, 0.1783], ["Si", 0.125, 0.125, 0.1337], ["Si", 0.375, 0.375, 0.1337], ["Si", 0.125, 0.625, 0.1337], ["Si", 0.375, 0.875, 0.1337], ["Si", 0.625, 0.125, 0.1337], ["Si", 0.875, 0.375, 0.1337], ["Si", 0.625, 0.625, 0.1337], ["Si", 0.875, 0.875, 0.1337], ["Si", 0.9964, 0.998, 0.0883], ["Si", 0.251, 0.252, 0.091], ["Si", 0.995, 0.5005, 0.0905], ["Si", 0.2532, 0.7492, 0.0858], ["Si", 0.4997, 0.9978, 0.0893], ["Si", 0.7491, 0.2583, 0.0875], ["Si", 0.4964, 0.5047, 0.0853], ["Si", 0.7411, 0.7611, 0.09], ["Si", 0.122, 0.3728, 0.0482], ["Si", 0.3741, 0.1271, 0.0473], ["Si", 0.1199, 0.8712, 0.0426], ["Si", 0.3757, 0.6281, 0.0344], ["Si", 0.6265, 0.3863, 0.0397], ["Si", 0.8732, 0.1284, 0.0443], ["Si", 0.6117, 0.8717, 0.0415], ["Si", 0.8649, 0.6301, 0.0496], ["Si", 0.0265, 0.2262, 0.0021], ["Si", 0.2308, 0.0204, 0.0036], ["Si", 0.0033, 0.7233, 0.002], ["Si", 0.2142, 0.5098, 0.9986], ["Si", 0.5117, 0.2368, 0.0019], ["Si", 0.7177, 0.033, 0.0029], ["Si", 0.5006, 0.7246, 0.9747], ["Si", 0.7368, 0.5385, 0.9962], ["Zr", 0.0794, 0.2685, 0.6411], ["O", 0.6067, 0.4592, 0.8218], ["Zr", 0.3549, 0.3393, 0.7181], ["O", 0.1962, 0.0732, 0.562], ["O", 0.158, 0.6841, 0.6941], ["O", 0.6336, 0.6933, 0.6675], ["Zr", 0.2783, 0.2387, 0.5538], ["Zr", 0.4859, 0.8099, 0.7915], ["O", 0.1854, 0.5802, 0.5722], ["O", 0.6137, 0.1336, 0.987], ["O", 0.7123, 0.2065, 0.729], ["O", 0.7258, 0.3482, 0.6443], ["O", 0.6261, 0.1894, 0.8233], ["O", 0.1038, 0.9781, 0.7443], ["O", 0.1657, 0.2424, 0.8905], ["Zr", 0.4024, 0.9289, 0.9097], ["O", 0.3245, 0.4956, 0.7574], ["O", 0.6722, 0.6995, 0.5602], ["Zr", 0.646, 0.5156, 0.5438], ["O", 0.7633, 0.8194, 0.8769], ["O", 0.2512, 0.0529, 0.8147], ["Zr", 0.8201, 0.5802, 0.7531], ["O", 0.433, 0.7197, 0.7322], ["O", 0.3574, 0.2777, 0.8376], ["O", 0.4731, 0.8875, 0.6088], ["O", 0.0176, 0.5331, 0.7464], ["O", 0.0007, 0.1822, 0.79], ["Zr", 0.8331, 0.8075, 0.5622], ["O", 0.5208, 0.458, 0.4976], ["Zr", 0.3272, 0.3092, 0.9093], ["O", 0.7, 0.946, 0.5608], ["Zr", 0.652, 0.5044, 0.669], ["O", 0.8348, 0.5074, 0.9578], ["O", 0.5618, 0.4909, 0.6018], ["O", 0.974, 0.0162, 0.4919], ["Zr", 0.3646, 0.5616, 0.5905], ["O", 0.1379, 0.1332, 0.4537], ["O", 0.6406, 0.6474, 0.971], ["Zr", 0.6747, 0.124, 0.5314], ["O", 0.8478, 0.5719, 0.6852], ["O", 0.6212, 0.1337, 0.6501], ["O", 0.6496, 0.7393, 0.7875], ["Zr", 0.3039, 0.0027, 0.6179], ["Zr", 0.0374, 0.5562, 0.6793], ["O", 0.8436, 0.8073, 0.6287], ["O", 0.3999, 0.6597, 0.8232], ["O", 0.8573, 0.7703, 0.7401], ["O", 0.3925, 0.6985, 0.9346], ["O", 0.9661, 0.6654, 0.5629], ["O", 0.5319, 0.9874, 0.5031], ["O", 0.3641, 0.4761, 0.8785], ["O", 0.9412, 0.4361, 0.8739], ["O", 0.0988, 0.2918, 0.569], ["Zr", 0.466, 0.7862, 0.6703], ["O", 0.6656, 0.4859, 0.7346], ["O", 0.6859, 0.1797, 0.4701], ["O", 0.4876, 0.3932, 0.6744], ["O", 0.7771, 0.9838, 0.957], ["Zr", 0.0025, 0.0849, 0.553], ["O", 0.8398, 0.0121, 0.6961], ["O", 0.8695, 0.3576, 0.4571], ["Zr", 0.2548, 0.6686, 0.7485], ["O", 0.9215, 0.7631, 0.9597], ["Zr", 0.0379, 0.3378, 0.75], ["Zr", 0.1313, 0.7583, 0.5547], ["O", 0.6014, 0.9095, 0.6986], ["O", 0.4105, 0.1616, 0.7011], ["O", 0.5521, 0.8477, 0.9441], ["Zr", 0.6792, 0.3274, 0.7825], ["O", 0.1163, 0.591, 0.888], ["O", 0.378, 0.868, 0.4606], ["O", 0.8592, 0.3968, 0.7778], ["O", 0.2068, 0.1425, 0.6509], ["O", 0.3001, 0.9606, 0.9618], ["O", 0.9571, 0.2537, 0.6973], ["O", 0.4424, 0.2938, 0.9597], ["O", 0.0947, 0.6064, 0.9841], ["O", 0.1275, 0.3953, 0.808], ["O", 0.9839, 0.2982, 0.9586], ["O", 0.4639, 0.0161, 0.7672], ["O", 0.8168, 0.4643, 0.5492], ["Zr", 0.0262, 0.5418, 0.8306], ["O", 0.8803, 0.6445, 0.8141], ["Zr", 0.1684, 0.2182, 0.8271], ["O", 0.4103, 0.1092, 0.895], ["O", 0.0128, 0.4498, 0.6258], ["Zr", 0.1582, 0.8825, 0.816], ["Zr", 0.4325, 0.4564, 0.8145], ["O", 0.9776, 0.912, 0.8137], ["Zr", 0.8035, 0.1851, 0.6633], ["O", 0.0412, 0.4885, 0.4938], ["Zr", 0.5275, 0.2824, 0.6173], ["Zr", 0.0008, 0.462, 0.9322], ["Zr", 0.9276, 0.0324, 0.7577], ["Zr", 0.8024, 0.8232, 0.813], ["O", 0.9461, 0.1508, 0.6204], ["O", 0.2198, 0.2256, 0.7515], ["O", 0.6079, 0.2778, 0.5592], ["O", 0.4375, 0.6791, 0.5476], ["Zr", 0.2783, 0.037, 0.7356], ["O", 0.3792, 0.6394, 0.6468], ["O", 0.2899, 0.8519, 0.7705], ["O", 0.4138, 0.14, 0.59], ["O", 0.8414, 0.1656, 0.544], ["O", 0.7654, 0.9824, 0.7834], ["O", 0.258, 0.8425, 0.8736], ["O", 0.1546, 0.3969, 0.6931], ["Zr", 0.2907, 0.6516, 0.8815], ["Zr", 0.467, 0.1117, 0.8294], ["O", 0.9983, 0.9035, 0.565], ["O", 0.2986, 0.2761, 0.4909], ["Zr", 0.7528, 0.8144, 0.9388], ["O", 0.3359, 0.9326, 0.6819], ["O", 0.4833, 0.3175, 0.7658], ["Zr", 0.5759, 0.0857, 0.7153], ["O", 0.3519, 0.3694, 0.5936], ["O", 0.6458, 0.6251, 0.4663], ["O", 0.1905, 0.7528, 0.4935], ["O", 0.1313, 0.1249, 0.9874], ["O", 0.1518, 0.6882, 0.8075], ["Zr", 0.998, 0.4809, 0.5578], ["O", 0.8119, 0.7871, 0.4927], ["Zr", 0.7724, 0.8292, 0.6853], ["O", 0.4905, 0.9231, 0.8468], ["O", 0.234, 0.8449, 0.5965], ["O", 0.2182, 0.435, 0.9513], ["Zr", 0.5394, 0.8352, 0.5517]]}, "structure_after_r2scan": {"lattice_angstrom": [[10.88, 0.0, 0.0], [0.0, 10.88, 0.0], [0.0, 0.0, 30.504]], "sites_fractional": [["Si", 0.0267, 0.0294, 0.4429], ["Si", 0.2394, 0.2309, 0.4429], ["Si", 0.9767, 0.4568, 0.4451], ["Si", 0.2626, 0.7739, 0.4467], ["Si", 0.4834, 0.9668, 0.45], ["Si", 0.764, 0.2624, 0.4351], ["Si", 0.5344, 0.5185, 0.4487], ["Si", 0.7446, 0.729, 0.4494], ["Si", 0.1287, 0.3712, 0.4002], ["Si", 0.3861, 0.1198, 0.4042], ["Si", 0.1278, 0.8791, 0.4007], ["Si", 0.3757, 0.6223, 0.4077], ["Si", 0.6263, 0.3841, 0.3976], ["Si", 0.8804, 0.122, 0.397], ["Si", 0.6297, 0.868, 0.4047], ["Si", 0.8817, 0.6195, 0.4045], ["Si", 0.0032, 0.2505, 0.3545], ["Si", 0.2547, 0.003, 0.3567], ["Si", 0.0009, 0.7495, 0.3581], ["Si", 0.2531, 0.5024, 0.3582], ["Si", 0.5008, 0.2502, 0.3572], ["Si", 0.748, 0.9958, 0.3571], ["Si", 0.4989, 0.7475, 0.3588], ["Si", 0.7552, 0.5062, 0.3554], ["Si", 0.125, 0.125, 0.3121], ["Si", 0.375, 0.375, 0.3121], ["Si", 0.125, 0.625, 0.3121], ["Si", 0.375, 0.875, 0.3121], ["Si", 0.625, 0.125, 0.3121], ["Si", 0.875, 0.375, 0.3121], ["Si", 0.625, 0.625, 0.3121], ["Si", 0.875, 0.875, 0.3121], ["Si", 0.0, 0.0, 0.2675], ["Si", 0.25, 0.25, 0.2675], ["Si", 0.0, 0.5, 0.2675], ["Si", 0.25, 0.75, 0.2675], ["Si", 0.5, 0.0, 0.2675], ["Si", 0.75, 0.25, 0.2675], ["Si", 0.5, 0.5, 0.2675], ["Si", 0.75, 0.75, 0.2675], ["Si", 0.125, 0.375, 0.2229], ["Si", 0.375, 0.125, 0.2229], ["Si", 0.125, 0.875, 0.2229], ["Si", 0.375, 0.625, 0.2229], ["Si", 0.625, 0.375, 0.2229], ["Si", 0.875, 0.125, 0.2229], ["Si", 0.625, 0.875, 0.2229], ["Si", 0.875, 0.625, 0.2229], ["Si", 0.0, 0.25, 0.1783], ["Si", 0.25, 0.0, 0.1783], ["Si", 0.0, 0.75, 0.1783], ["Si", 0.25, 0.5, 0.1783], ["Si", 0.5, 0.25, 0.1783], ["Si", 0.75, 0.0, 0.1783], ["Si", 0.5, 0.75, 0.1783], ["Si", 0.75, 0.5, 0.1783], ["Si", 0.125, 0.125, 0.1337], ["Si", 0.375, 0.375, 0.1337], ["Si", 0.125, 0.625, 0.1337], ["Si", 0.375, 0.875, 0.1337], ["Si", 0.625, 0.125, 0.1337], ["Si", 0.875, 0.375, 0.1337], ["Si", 0.625, 0.625, 0.1337], ["Si", 0.875, 0.875, 0.1337], ["Si", 0.9957, 0.9983, 0.0886], ["Si", 0.2509, 0.252, 0.0912], ["Si", 0.9958, 0.4996, 0.0908], ["Si", 0.2524, 0.7483, 0.0861], ["Si", 0.4991, 0.9977, 0.0894], ["Si", 0.7487, 0.2581, 0.0875], ["Si", 0.496, 0.5035, 0.0858], ["Si", 0.7409, 0.7602, 0.09], ["Si", 0.1208, 0.3711, 0.048], ["Si", 0.3731, 0.1261, 0.0477], ["Si", 0.1182, 0.8701, 0.0432], ["Si", 0.3731, 0.6245, 0.0353], ["Si", 0.6242, 0.3845, 0.0395], ["Si", 0.8715, 0.1269, 0.0443], ["Si", 0.611, 0.8711, 0.0408], ["Si", 0.865, 0.6284, 0.0504], ["Si", 0.0254, 0.2249, 0.0028], ["Si", 0.2288, 0.0199, 0.005], ["Si", 0.0015, 0.7223, 0.0028], ["Si", 0.2126, 0.5085, 0.9992], ["Si", 0.5099, 0.2331, 0.002], ["Si", 0.7173, 0.0312, 0.0026], ["Si", 0.5057, 0.732, 0.9813], ["Si", 0.7362, 0.5384, 0.9978], ["Zr", 0.0625, 0.262, 0.6389], ["O", 0.5917, 0.4524, 0.8212], ["Zr", 0.3405, 0.334, 0.7171], ["O", 0.1952, 0.0638, 0.5576], ["O", 0.1434, 0.6765, 0.6922], ["O", 0.6178, 0.6877, 0.6681], ["Zr", 0.2694, 0.2348, 0.5523], ["Zr", 0.4669, 0.8014, 0.7925], ["O", 0.1782, 0.5788, 0.5704], ["O", 0.6124, 0.1306, 0.9866], ["O", 0.6955, 0.1995, 0.729], ["O", 0.711, 0.3413, 0.6441], ["O", 0.6073, 0.1813, 0.8214], ["O", 0.0839, 0.9906, 0.7313], ["O", 0.1555, 0.24, 0.8904], ["Zr", 0.3966, 0.916, 0.912], ["O", 0.3066, 0.4909, 0.7566], ["O", 0.6665, 0.7023, 0.562], ["Zr", 0.6358, 0.5241, 0.5418], ["O", 0.7675, 0.8188, 0.8763], ["O", 0.2308, 0.043, 0.8148], ["Zr", 0.811, 0.5684, 0.7512], ["O", 0.4117, 0.7174, 0.7326], ["O", 0.3436, 0.2687, 0.8365], ["O", 0.4658, 0.8833, 0.6087], ["O", 0.0055, 0.5247, 0.7437], ["O", 0.9886, 0.1768, 0.7898], ["Zr", 0.8282, 0.8069, 0.5621], ["O", 0.5159, 0.4543, 0.4967], ["Zr", 0.3212, 0.2973, 0.9094], ["O", 0.694, 0.9455, 0.5613], ["Zr", 0.6364, 0.4986, 0.6679], ["O", 0.8315, 0.5077, 0.9583], ["O", 0.5547, 0.4862, 0.6001], ["O", 0.9809, 0.9929, 0.4913], ["Zr", 0.3567, 0.5586, 0.5877], ["O", 0.13, 0.1342, 0.4564], ["O", 0.6422, 0.6485, 0.9733], ["Zr", 0.674, 0.1201, 0.5284], ["O", 0.8341, 0.5596, 0.6829], ["O", 0.6046, 0.1281, 0.6508], ["O", 0.6316, 0.7407, 0.7909], ["Zr", 0.2959, 0.9982, 0.6154], ["Zr", 0.0223, 0.5497, 0.6762], ["O", 0.832, 0.7967, 0.6288], ["O", 0.3821, 0.6519, 0.8257], ["O", 0.8366, 0.7575, 0.7385], ["O", 0.3923, 0.7011, 0.9385], ["O", 0.9591, 0.6639, 0.5607], ["O", 0.5314, 0.9862, 0.5018], ["O", 0.3634, 0.4639, 0.8793], ["O", 0.9293, 0.4342, 0.8758], ["O", 0.0881, 0.2813, 0.5669], ["Zr", 0.4491, 0.7811, 0.67], ["O", 0.653, 0.4794, 0.7338], ["O", 0.6763, 0.1836, 0.468], ["O", 0.4732, 0.3856, 0.6733], ["O", 0.7782, 0.9805, 0.957], ["Zr", 0.0015, 0.0787, 0.5496], ["O", 0.8197, 0.0062, 0.6948], ["O", 0.8659, 0.3577, 0.4567], ["Zr", 0.2326, 0.6622, 0.7478], ["O", 0.921, 0.7616, 0.9599], ["Zr", 0.0269, 0.3304, 0.7486], ["Zr", 0.1248, 0.756, 0.5522], ["O", 0.5844, 0.9029, 0.6983], ["O", 0.392, 0.1541, 0.703], ["O", 0.5521, 0.8477, 0.9449], ["Zr", 0.6645, 0.3205, 0.7821], ["O", 0.1088, 0.5849, 0.8876], ["O", 0.3755, 0.8659, 0.4619], ["O", 0.8461, 0.3878, 0.7769], ["O", 0.1957, 0.1429, 0.6445], ["O", 0.2977, 0.9575, 0.9633], ["O", 0.9418, 0.2431, 0.6973], ["O", 0.4365, 0.2861, 0.9595], ["O", 0.0931, 0.6055, 0.9843], ["O", 0.1111, 0.3893, 0.808], ["O", 0.9811, 0.2968, 0.9593], ["O", 0.4481, 0.0046, 0.7678], ["O", 0.806, 0.4677, 0.5469], ["Zr", 0.0123, 0.5347, 0.8314], ["O", 0.8665, 0.6351, 0.8123], ["Zr", 0.1536, 0.212, 0.8272], ["O", 0.3977, 0.1009, 0.8949], ["O", 0.0029, 0.4436, 0.6228], ["Zr", 0.1491, 0.8655, 0.822], ["Zr", 0.418, 0.4511, 0.8136], ["O", 0.9739, 0.9048, 0.8088], ["Zr", 0.7878, 0.1773, 0.6625], ["O", 0.0375, 0.488, 0.4925], ["Zr", 0.519, 0.278, 0.6151], ["Zr", 0.9959, 0.4608, 0.9335], ["Zr", 0.9167, 0.0313, 0.7555], ["Zr", 0.7931, 0.8169, 0.8118], ["O", 0.9279, 0.1472, 0.6185], ["O", 0.2056, 0.2228, 0.7521], ["O", 0.6073, 0.2653, 0.5595], ["O", 0.4409, 0.6725, 0.546], ["Zr", 0.2585, 0.0296, 0.735], ["O", 0.3708, 0.6317, 0.6451], ["O", 0.2615, 0.8471, 0.7704], ["O", 0.4052, 0.1366, 0.5891], ["O", 0.8444, 0.1597, 0.5364], ["O", 0.7572, 0.9755, 0.782], ["O", 0.2471, 0.8249, 0.8783], ["O", 0.1384, 0.3878, 0.691], ["Zr", 0.2887, 0.634, 0.8895], ["Zr", 0.4505, 0.1013, 0.8296], ["O", 0.9924, 0.902, 0.5684], ["O", 0.2932, 0.2771, 0.4904], ["Zr", 0.7526, 0.8122, 0.9387], ["O", 0.3209, 0.9288, 0.6803], ["O", 0.4692, 0.3177, 0.7645], ["Zr", 0.5593, 0.078, 0.7153], ["O", 0.3463, 0.3674, 0.5906], ["O", 0.6406, 0.6229, 0.467], ["O", 0.1869, 0.7469, 0.4917], ["O", 0.1315, 0.1252, 0.9873], ["O", 0.13, 0.6806, 0.8053], ["Zr", 0.9867, 0.4791, 0.5549], ["O", 0.8006, 0.7874, 0.4936], ["Zr", 0.7563, 0.8236, 0.6842], ["O", 0.4731, 0.9142, 0.8474], ["O", 0.2327, 0.837, 0.5938], ["O", 0.2207, 0.4418, 0.95], ["Zr", 0.535, 0.8358, 0.5514]]}, "definitions": "The barrier for holes is the channel's valence edge less the insulator's, and that for electrons is the insulator's conduction edge less the channel's. By our own rule, the glass's valence edge passes over one filled level for every 20 anions, which in oxides usually puts it 0.2 to 0.7 eV under the highest, and with nitrogen can put it further. Its conduction edge passes over up to as many empty levels that are spread over fewer than ten atoms.", "run_times": ["r²SCAN and HSE06 on the channel's crystal in our DFT code (8 atoms): 26 s on 16 vCPUs (Intel Xeon).", "melt, quench and vibrations of the glass with PET-MAD, 6 runs (99 atoms): 888 to 1,535 s each on 4 vCPUs (AMD EPYC, Intel Xeon).", "r²SCAN relaxation of the glass in our DFT code, 6 runs (99 atoms): 70 to 394 s each on 16 vCPUs (AMD EPYC, Intel Xeon).", "levels of the glass in our DFT code, once with HSE06 and twice with dielectric-dependent PBE0, 6 runs (99 atoms): 195 to 486 s each on 16 vCPUs (AMD EPYC, Intel Xeon).", "melt and quench of the insulator on the channel with PET-MAD, 10 runs (215 atoms): 505 to 852 s each on 16 vCPUs (AMD EPYC, Intel Xeon).", "r²SCAN relaxation of the stack in our DFT code, 10 runs (215 atoms): 92 to 251 s each on 16 vCPUs (AMD EPYC, Intel Xeon)."]}